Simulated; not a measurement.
{"formula": "KTl2AgF8", "space_group": "Pmmm", "property": "Bader charges", "method": {"name": "r²SCAN, with Bader's analysis of the density", "program": "our DFT code", "known_error": "In our tests on over 100 crystals, our DFT code's and VASP's mean charges of an element differed by 0.01 e in the median, and by about 0.3 e at most, in perchlorates, where our DFT code's match a calculation with all the electrons."}, "notes": ["A Bader charge is not an oxidation state: in a salt it's usually smaller, and in an alloy it also counts how the atoms share the space.", "Our own script averages the atoms' charges, and gives any maximum of the density on a bond between two like atoms of a non-metal or metalloid to those atoms.", "The values leave out spin–orbit coupling.", "The remaining notes are on the crystal's structure and ground state.", "r²SCAN puts Cu's and Ag's filled d levels too high, so such a compound's gap is typically 1 to 2 eV too narrow, and can close.", "With spin–orbit coupling a gap in r²SCAN is usually too narrow, so it needn't be nearer the real one than the gap without."], "values": {"mean_charges_e": {"K": 0.89, "Tl": 1.97, "Ag": 0.83, "F": -0.71}, "mean_basin_volumes_Å3": {"K": 17.3, "Tl": 14.5, "Ag": 19.9, "F": 13.2}}, "structure": {"cell": {"a": 3.806, "b": 6.03, "c": 7.589}, "sites": [["K", "1a", 0, 0, 0], ["Tl", "2t", 0.5, 0.5, 0.252], ["Ag", "1c", 0, 0, 0.5], ["F", "2o", 0.5, 0.2921, 0], ["F", "2p", 0.5, 0.2839, 0.5], ["F", "4u", 0, 0.2882, 0.2559]], "relaxed_in": "r²SCAN", "starting_structure": "a calculated one from the Alexandria database"}, "ground_state": {"method": "r²SCAN", "program": "our DFT code", "energy_above_hull_meV_per_atom": 38, "magnetic_order": "none"}, "notes_on_the_results": {"notes": ["The remaining notes are on the crystal's structure and ground state.", "The crystal's relaxation began in space group P-1 with 12 atoms in the primitive cell, and ended within 0.03 Å of the higher symmetry of space group Pmmm."]}, "run_times": {"this_property": ["Our DFT code, r²SCAN single point with Bader charges (12 atoms, 216 k-points): 35 s on 16 vCPUs (Intel Xeon)."]}}